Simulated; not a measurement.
{"formula": "C11H16N3O8P", "space_group": "P-1", "property": "effective masses", "method": {"name": "r²SCAN+rVV10 without spin–orbit coupling or phonons, as the bare bands' conductivity masses, averaged over each edge's carriers at 300 K", "program": "The DFT code and BoltzTraP2 26.3.1"}, "notes": ["A carrier's mass is the harmonic mean over directions.", "The distance to the next band is the least at one k-point, among the states within 0.1 eV of the edge.", "A density-of-states mass gives the effective density of states at 300 K, and can lie under the conductivity mass where a band isn't parabolic.", "Values are capped at 50 mₑ. A heavier mass is only rough, and the interpolation's noise can make it far too light.", "Coordinates of k are in the reciprocal axes of the conventional cell.", "The remaining notes are on the crystal's structure and ground state.", "In a crystal of molecules, the gap in r²SCAN+rVV10 was typically 35 to 45% narrower than by G₀W₀ in our tests."], "structure": {"cell": {"a": 8.539, "b": 9.567, "c": 9.752, "alpha": 69.07, "beta": 82.94, "gamma": 78.69}, "sites": [["C", "2i", 0.0219, 0.3436, 0.3747], ["C", "2i", 0.0457, 0.5114, 0.7026], ["C", "2i", 0.0507, 0.7331, 0.4903], ["C", "2i", 0.1851, 0.4246, 0.6508], ["C", "2i", 0.1862, 0.6627, 0.4312], ["C", "2i", 0.2438, 0.9336, 0.9529], ["C", "2i", 0.247, 0.5137, 0.5061], ["C", "2i", 0.2721, 0.7204, 0.7974], ["C", "2i", 0.4044, 0.9662, 0.2892], ["C", "2i", 0.4658, 0.2943, 0.0295], ["C", "2i", 0.4676, 0.9535, 0.6906], ["H", "2i", 0.1289, 0.2881, 0.3314], ["H", "2i", 0.1524, 0.0088, 0.8797], ["H", "2i", 0.1795, 0.799, 0.7275], ["H", "2i", 0.1885, 0.8539, 0.0478], ["H", "2i", 0.2172, 0.6419, 0.8932], ["H", "2i", 0.2426, 0.7222, 0.3261], ["H", "2i", 0.303, 0.0475, 0.2342], ["H", "2i", 0.3093, 0.9987, 0.9902], ["H", "2i", 0.3538, 0.6585, 0.7354], ["H", "2i", 0.3584, 0.901, 0.3991], ["H", "2i", 0.3687, 0.0363, 0.6325], ["H", "2i", 0.3886, 0.3619, 0.0887], ["H", "2i", 0.3947, 0.2295, 0.997], ["H", "2i", 0.4434, 0.1971, 0.7517], ["H", "2i", 0.4796, 0.6314, 0.0701], ["H", "2i", 0.4829, 0.1178, 0.3757], ["P", "2i", 0.3797, 0.8297, 0.8556], ["O", "2i", 0.0387, 0.9478, 0.2859], ["O", "2i", 0.048, 0.359, 0.9458], ["O", "2i", 0.1358, 0.0538, 0.532], ["O", "2i", 0.1816, 0.543, 0.1514], ["O", "2i", 0.2394, 0.2916, 0.7218], ["O", "2i", 0.3967, 0.3057, 0.4617], ["O", "2i", 0.4616, 0.8725, 0.204], ["O", "2i", 0.4643, 0.5257, 0.3406], ["N", "2i", 0.0193, 0.1152, 0.5903], ["N", "2i", 0.0336, 0.5629, 0.1577], ["N", "2i", 0.3781, 0.4439, 0.4323]], "relaxed_in": "r²SCAN+rVV10", "starting_structure": "a measured one from the Crystallography Open Database"}, "values": {"electron_mass_mₑ": 25, "electron_masses_by_direction_mₑ": {"at 8° from the normal to the bc plane": 11, "at 14° from c": "over 50", "at 14° from the normal to the ac plane": "over 50"}, "electron_density_of_states_mass_mₑ": 10, "effective_density_of_conduction_states_at_300_K_per_cm3": 8e+20, "conduction_bottom_at": "zone-boundary point k = (0.5, 0.5, 0)", "distance_to_the_next_conduction_band_eV": 0.09, "hole_mass_mₑ": 21, "hole_masses_by_direction_mₑ": {"at 4° from the normal to the bc plane": 11, "at 5° from b": 26, "at 4° from the normal to the ab plane": "over 50"}, "hole_density_of_states_mass_mₑ": 9.6, "effective_density_of_valence_states_at_300_K_per_cm3": 7.4e+20, "valence_top_at": "zone-boundary point k = (0.5, 0.5, 0)", "distance_to_the_next_valence_band_eV": 0.0}, "ground_state": {"method": "r²SCAN+rVV10", "program": "dft", "energy_above_hull_meV_per_atom": 517, "magnetic_order": "none"}, "notes_on_the_results": {"notes": ["Electrons, whose edge lies at the zone-boundary point k = (0.5, 0.5, 0): 10.8 mₑ at 8° from the normal to the bc plane, 57 at 14° from c and 110 at 14° from the normal to the ac plane, with a harmonic mean of 25.2. Their density-of-states mass, with all bands and valleys, is 10.1 mₑ. At the edge's own wavevector, the next band lies 0.27 eV higher. Among the states within 0.1 eV of the edge, that vertical distance falls to about 0.09 eV.", "Holes, whose edge lies at the zone-boundary point k = (0.5, 0.5, 0): 10.7 mₑ at 4° from the normal to the bc plane, 25.9 at 5° from b and 80 at 4° from the normal to the ab plane, with a harmonic mean of 20.7. Their density-of-states mass, with all bands and valleys, is 9.58 mₑ. At the edge's own wavevector, the next band lies 0.15 eV lower. Among the states within 0.1 eV of the edge, that vertical distance falls to zero.", "The remaining notes are on the crystal's structure and ground state.", "Its volume ends 7% smaller than in the measured structure from which it began. The calculation leaves out thermal and zero-point expansion.", "The crystal's relaxation began in space group P1 with 78 atoms in the primitive cell, and ended within 0.03 Å of the higher symmetry of space group P-1."], "on_the_method": {"known_error": "We have no test on crystals of molecules or on bands as narrow as its electrons' and holes', whose masses depend strongly on the functional, and whose real carriers often hop as small polarons."}}, "run_times": {"this_property": ["r²SCAN+rVV10 single point with band energies, 4 runs (78 atoms, 18 k-points): from 58 s (bands at 42 k-points) to 6.3 min (bands at 320 k-points) on 16 vCPUs (Intel Xeon), summing to 15 min.", "BoltzTraP2, band interpolation and Boltzmann transport (78 atoms, 10 bands, 173 irreducible k-points): 2 s on 4 vCPUs (AMD EPYC).", "Together these used 4.1 vCPU-hours."]}}